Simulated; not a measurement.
{"formula": "Y3Mg3CuGa2", "space_group": "P-62m", "property": "plasma frequency and Fermi velocity", "method": {"name": "r²SCAN", "program": "The DFT code and BoltzTraP2 26.3.1", "known_error": "In our tests on 28 metals, its plasma frequencies missed the measured ones by 13% in the median and were mostly too high, most of all in the magnets Fe and FeSn, at 1.7 and 2.6 times the measured."}, "notes": ["BoltzTraP2 interpolated the bands from 592 irreducible k-points. The sums over the Fermi surface are at 300 K, without spin–orbit coupling. The plasma frequency is Drude's, unscreened. All electrons are taken to have one mean free path λ, which isn't calculated. Correlations that make electrons heavier are left out."], "values": {"plasma_frequency_eV": 3.12, "rms_fermi_velocity_1e5_m_per_s": 4.56, "resistivity_times_mean_free_path_1e-16_ohm_m2": 24.8, "lowest_plasma_frequency_eV": 1.85, "highest_plasma_frequency_eV": 4.72, "resistivity_times_mean_free_path_along_best_axis_1e-16_ohm_m2": 10.7, "resistivity_times_mean_free_path_along_worst_axis_1e-16_ohm_m2": 73.7}, "structure": {"cell": {"a": 7.3, "c": 4.304}, "sites": [["Y", "3f", 0.4147, 0, 0], ["Mg", "3g", 0.7593, 0, 0.5], ["Cu", "1a", 0, 0, 0], ["Ga", "2d", "1/3", "2/3", 0.5]], "relaxed_in": "r²SCAN", "starting_structure": "a calculated one from the Open Quantum Materials Database"}, "ground_state": {"method": "r²SCAN", "program": "dft", "energy_above_hull_meV_per_atom": 0, "magnetic_order": "none"}, "notes_on_the_results": {"notes": ["The plasma frequency is 1.85 eV in the ab plane and 4.72 along c, with a root mean square of 3.12. On their own k-mesh, these sums have 0.40 states per eV and atom at the Fermi level.", "The resistivity times λ is 73.7 × 10⁻¹⁶ Ω m² in the ab plane and 10.7 along c, with a harmonic mean of 24.8."]}, "run_times": {"this_property": ["r²SCAN single point with band energies, 2 runs (9 atoms, 324 k-points): 19 s (bands at 48 k-points) and 27 s (bands at 96 k-points) on 4 vCPUs (AMD EPYC).", "r²SCAN single point with band energies, 5 runs (9 atoms, 324 k-points): from 15 s (bands at 231 k-points) to 33 s (bands at 592 k-points) on 16 vCPUs (AMD EPYC), summing to 1.7 min.", "BoltzTraP2, band interpolation and Boltzmann transport, 4 runs (9 atoms, 6 bands): from 4 s (48 irreducible k-points) to 7 s (592 irreducible k-points) on 4 vCPUs (Intel Xeon), summing to 20 s.", "Together these used 31 vCPU-minutes."]}}